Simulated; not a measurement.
{"formula": "Fe3Ni3Al2", "space_group": "Pmmm", "property": "Bader charges", "method": {"name": "r²SCAN, with Bader's analysis of the density", "program": "our DFT code", "known_error": "In our tests on over 100 crystals, our DFT code's and VASP's mean charges of an element differed by 0.01 e in the median, and by about 0.3 e at most, in perchlorates, where our DFT code's match a calculation with all the electrons."}, "notes": ["Sites are numbered by element in the order of the structure's list, and are given only where an element's atoms differ by 0.05 e or more.", "A Bader charge is not an oxidation state: in a salt it's usually smaller, and in an alloy it also counts how the atoms share the space.", "Our own script averages the atoms' charges, and gives any maximum of the density on a bond between two like atoms of a non-metal or metalloid to those atoms.", "Electrons between the atoms, as in an electride, count as an atom's unless the density has a maximum there.", "The remaining notes are on the crystal's structure and ground state.", "r²SCAN puts the magnetic metals Cr, Fe and Co too low in energy beside many of their compounds, so one that has been made can seem unstable, most of all where that element is among its competing phases.", "r²SCAN can give a metal moments that are too large, or that the real one lacks, and can choose the wrong order."], "values": {"mean_charges_e": {"Fe": -0.06, "Ni": -1.12, "Al": 1.78}, "charges_of_unlike_sites_e": {"Fe1": -0.77, "Fe2": 0.29, "Ni1": -1.09, "Ni2": -1.14, "Ni3": -1.15}, "mean_basin_volumes_Å3": {"Fe": 12.2, "Ni": 14.9, "Al": 6.1}}, "structure": {"cell": {"a": 3.993, "b": 4.062, "c": 5.77}, "sites": [["Fe", "1a", 0, 0, 0], ["Fe", "2s", 0.5, 0, 0.248], ["Ni", "1c", 0, 0, 0.5], ["Ni", "1f", 0.5, 0.5, 0], ["Ni", "1h", 0.5, 0.5, 0.5], ["Al", "2r", 0, 0.5, 0.2536]], "relaxed_in": "r²SCAN", "starting_structure": "a calculated one from the Alexandria database"}, "ground_state": {"method": "r²SCAN", "program": "our DFT code", "energy_above_hull_meV_per_atom": 75, "magnetic_order": "ferromagnetic"}, "run_times": {"this_property": ["Our DFT code, r²SCAN single point with Bader charges (8 atoms, 972 k-points, spin-polarised): 56 s on 16 vCPUs (Intel Xeon)."]}}